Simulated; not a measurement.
{"formula": "Ta14VW", "space_group": "Cmmm", "property": "electric field gradients and quadrupole couplings", "method": {"name": "r²SCAN", "program": "dft", "known_error": "In our tests on 74 crystals, none a known magnet or with a U, 83 quadrupole couplings lay typically 10% from the measured ones, but small ones can be far off, and in four salts with nearly degenerate d orbitals Fe's Mössbauer splittings were mostly 1.6 to 3 times too large."}, "notes": ["Spin–orbit coupling is left out, which can move the gradients at and beside Ta and W. In our tests it moved some heavy elements' by next to nothing, and Bi's in Bi₂Se₃ by over half.", "The gradients are those of the magnetic state, whose order, uneven filling of the orbitals or slight distortion can give a site a gradient or an asymmetry that the structure's symmetry forbids.", "The remaining notes are on the crystal's structure and ground state.", "r²SCAN can give a metal moments that are too large, or that the real one lacks, and can choose the wrong order."], "caution": "Some of these results are doubtful; see the notes after them.", "values": {"sites": null}, "structure": {"cell": {"a": 6.549, "b": 9.296, "c": 9.293}, "sites": [["Ta", "2a", 0, 0, 0], ["Ta", "2b", 0.5, 0, 0], ["Ta", "4e", 0.25, 0.25, 0], ["Ta", "4f", 0.25, 0.25, 0.5], ["Ta", "8n", 0, 0.2516, 0.2491], ["Ta", "8o", 0.2483, 0, 0.259], ["V", "2c", 0.5, 0, 0.5], ["W", "2d", 0, 0, 0.5]], "relaxed_in": "r²SCAN", "starting_structure": "a calculated one from the Alexandria database"}, "ground_state": {"method": "r²SCAN", "program": "dft", "energy_above_hull_meV_per_atom": 30, "magnetic_order": "antiferromagnetic"}, "notes_on_the_results": {"notes": ["The gradients are for atoms at rest. Vzz is the tensor's principal value of largest size, in 10²¹ V/m², and η its asymmetry. C_Q is the size of eQVzz/h, for ⁵¹V, which has spin 7/2 and Q = −52 mb (Stone, IAEA, INDC(NDS)-0833, 2021). A site's number counts its element's sites in the structure's order. None is given as a value, since a gradient at V didn't settle.", "The gradient at V didn't settle, since its Vzz of about −0.22 changes by 0.08 on a coarser mesh of k-points.", "Vzz at other sites: Ta1 −3.05, Ta2 +5.13, Ta3 −3.51 to +3.74 (with η = 0.98, so of unsure sign), Ta4 −8.75 (with η = 0.83, so of unsure sign), Ta5 +1.98, Ta6 −5.23, W −1.84 (with η = 0.89, so of unsure sign). Vzz at Ta1 and Ta5 is unsure, since it changes much with the k-points.", "At another element's site that isn't called unsure, a coarser mesh of k-points may change the gradient by up to a quarter, or by 0.04 × 10²¹ V/m² where it is small."]}, "run_times": {"this_property": ["r²SCAN single point with electric field gradients, 2 runs (32 atoms, spin-polarised): 5.8 min (108 k-points) and 8.1 min (200 k-points) on 16 vCPUs (Intel Xeon)."]}}